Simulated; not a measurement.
{"formula": "MnTi4Te8", "space_group": "C2/m", "property": "band gap", "method": {"name": "HSE06, without phonons or spin–orbit coupling", "program": "dft", "known_error": "In our tests HSE06 left no gap in two magnets that are measured to have one of about 1 eV or more."}, "notes": ["The calculation keeps the crystal's symmetry, so it could miss a gap that needs orbitals or charges to order, or atoms to pair.", "The remaining notes are on the crystal's structure and ground state.", "r²SCAN+rVV10 can give a metal moments that are too large, or that the real one lacks, and can choose the wrong order."], "structure": {"cell": {"a": 13.088, "b": 7.751, "c": 9.302, "beta": 134.12}, "sites": [["Mn", "2a", 0, 0, 0], ["Ti", "4h", 0, 0.2698, 0.5], ["Ti", "4i", 0.2527, 0, 0.0111], ["Te", "4i", 0.0398, 0, 0.3381], ["Te", "4i", 0.4536, 0, 0.6712], ["Te", "8j", 0.2084, 0.2557, 0.1719]], "relaxed_in": "r²SCAN+rVV10", "starting_structure": "a guess, made by putting other elements into another crystal's structure, and relaxing or resizing it with learned potentials"}, "values": {"band_gap_eV": 0.0}, "ground_state": {"method": "r²SCAN+rVV10", "program": "dft", "energy_above_hull_meV_per_atom": 3, "band_gap_eV": 0.0, "band_gap_with_spin_orbit_eV": 0.0, "magnetic_order": "ferrimagnetic"}, "notes_on_the_results": {"notes": ["Neither spin has a gap at the Fermi level in HSE06."]}, "run_times": {"this_property": ["HSE06 single point with band energies (13 atoms, 45 k-points, bands at 15 k-points, spin-polarised): 3.9 min on 16 vCPUs (AMD EPYC).", "HSE06 single point with band energies (13 atoms, 45 k-points, bands at 15 k-points, spin-polarised): 1.7 min on 32 vCPUs (AMD EPYC).", "PBEsol+U single point, 6 runs (13 atoms, 2×2×2 k-mesh, spin-polarised): 11 to 17 s each on 4 vCPUs (AMD EPYC), summing to 83 s.", "PBEsol+U search for the lowest filling of the orbitals (13 atoms, 2×2×2 k-mesh, spin-polarised, light settings): 6.5 min on 4 vCPUs (AMD EPYC).", "Together these used 2.5 vCPU-hours."]}}